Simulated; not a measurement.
{"formula": "Tl2PbCr2O8", "space_group": "R-3m", "property": "band gap", "method": {"name": "HSE06, without phonons or spin–orbit coupling, but for the values that name the coupling", "program": "dft", "known_error": "We have no test on chromates, and in our tests on 35 oxides of other early transition metals with wide gaps, HSE06 lay 1.0 eV above the measured edge of absorption on average."}, "notes": ["The chromate ion also absorbs light below this gap, by an excitation within the ion, so the gap is no edge of absorption.", "The change that spin–orbit coupling makes to the gap is from HSE06 made self-consistent with it.", "Coordinates of k are in the reciprocal axes of the conventional cell."], "structure": {"cell": {"a": 5.747, "c": 21.72}, "sites": [["Tl", "6c", 0, 0, 0.2008], ["Pb", "3a", 0, 0, 0], ["Cr", "6c", 0, 0, 0.3959], ["O", "6c", 0, 0, 0.3211], ["O", "18h", 0.1569, 0.8431, 0.5794]], "relaxed_in": "r²SCAN", "starting_structure": "a calculated one from the Materials Cloud three-dimensional crystals database, as copied in the data set Massive Atomic Diversity"}, "values": {"band_gap_eV": 3.09, "gap_type": "indirect", "valence_top_at": "zone-boundary point k = (0, 0.5, 1)", "conduction_bottom_at": "Γ", "least_direct_gap_eV": 3.32, "least_direct_gap_at": "zone-boundary point k = (0, 0, 1.5)", "band_gap_with_spin_orbit_eV": 2.91, "least_direct_gap_with_spin_orbit_eV": 3.1}, "ground_state": {"method": "r²SCAN", "program": "dft", "energy_above_hull_meV_per_atom": 0, "band_gap_eV": 2.27, "band_gap_with_spin_orbit_eV": 2.11, "magnetic_order": "none"}, "run_times": {"this_property": ["HSE06 single point with band energies, 2 runs (13 atoms): 15 s (25 k-points, bands at 2 k-points) and 21 s (50 k-points, bands at 4 k-points) on 16 vCPUs (AMD EPYC).", "HSE06+SOC single point with band energies (13 atoms, 25 k-points, bands at 2 k-points): 95 s on 16 vCPUs (AMD EPYC).", "Together these used 35 vCPU-minutes."]}}